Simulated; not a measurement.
{"formula": "CsUNpO6", "space_group": "Imma", "property": "effective masses", "method": {"name": "r²SCAN without spin–orbit coupling or phonons, as the bare bands' conductivity masses, averaged over each edge's carriers at 300 K", "program": "The DFT code and BoltzTraP2 26.3.1"}, "notes": ["A carrier's mass is the harmonic mean over directions.", "The distance to the next band is the least at one k-point, among the states within 0.1 eV of the edge.", "The moments are held in their order, which a real crystal may have lost at 300 K. Another order, even of nearly the same energy, can halve or double a heavy mass.", "Values are capped at 50 mₑ. A heavier mass is only rough, and the interpolation's noise can make it far too light.", "In reality an actinide's 5f bands are much changed by spin–orbit coupling and by correlation, which are left out, so the figures for any edge that is made of them are only a rough guide.", "Coordinates of k are in the reciprocal axes of the conventional cell.", "The remaining notes are on the crystal's structure and ground state.", "A partly filled 5f shell has several states in r²SCAN, and a calculation can end in one that is up to 0.1 eV per atom above the lowest, with another gap and another ranking of the magnetic orders.", "The ground state's moments on neptunium are the spins alone, without the orbital moments that spin–orbit coupling brings. The real moments on neptunium, and their order, may be quite different, or they may vanish.", "r²SCAN puts the filled 5f levels of neptunium too high and the empty ones too low, so the real gap may be much wider than r²SCAN's, as it was by 1.5 to 2 eV in our tests of three dioxides.", "The ground state's two gaps alone don't show whether spin–orbit coupling has inverted the bands.", "With spin–orbit coupling a gap in r²SCAN is usually too narrow, unless the bands are inverted, so it needn't be nearer the real one than the gap without.", "r²SCAN can choose the wrong magnetic order, or give one to a crystal that really has none."], "caution": "Some of these results are doubtful; see the notes after them.", "structure": {"cell": {"a": 7.785, "b": 7.949, "c": 11.241}, "sites": [["Cs", "4e", 0, 0.25, 0.6204], ["U", "4a", 0, 0, 0], ["Np", "4c", 0.25, 0.25, 0.25], ["O", "4e", 0, 0.25, 0.3181], ["O", "4e", 0, 0.25, 0.9359], ["O", "16j", 0.1885, 0.0578, 0.122]], "relaxed_in": "r²SCAN", "starting_structure": "a calculated one from the Alexandria database"}, "values": {"electron_mass_mₑ": 26, "electron_masses_by_direction_mₑ": {"along b": 8.9, "along c": "over 50", "along a": "over 50"}, "electron_density_of_states_mass_mₑ": 17, "effective_density_of_conduction_states_at_300_K_per_cm3": 1.8e+21, "conduction_bottom_at": "Γ", "distance_to_the_next_conduction_band_of_its_spin_eV": 0.0, "hole_mass_mₑ": 16, "hole_masses_by_direction_mₑ": {"along c": 13, "along b": 16, "along a": 19}, "hole_density_of_states_mass_mₑ": 12, "effective_density_of_valence_states_at_300_K_per_cm3": 1e+21, "valence_top_at": "zone-boundary point k = (0.5, 0, 0.5)", "distance_to_the_next_valence_band_of_its_spin_eV": 0.4}, "ground_state": {"method": "r²SCAN", "program": "dft", "energy_above_hull_meV_per_atom": 22, "magnetic_order": "antiferromagnetic"}, "notes_on_the_results": {"notes": ["Spin–orbit coupling, which is left out, takes much of r²SCAN's gap, so the real masses may be far from these, and even several times lighter.", "Electrons, whose edge lies at Γ: 8.86 mₑ along b, 420 along c and 530 along a, with a harmonic mean of 25.6. Their density-of-states mass, with all bands and valleys, is 17.1 mₑ. At the edge's own wavevector, the next band of its spin lies 0.14 eV higher. Among the states within 0.1 eV of the edge, that vertical distance falls to zero.", "The gap of these bands, 0.72 eV, is well under HSE06's, 2.88, so their edges may be other states than the real ones, or have other shapes."], "on_the_method": {"known_error": "We have no test on magnets or on bands as narrow as its electrons' and holes', whose masses depend strongly on the functional, and whose real carriers often hop as small polarons."}}, "run_times": {"this_property": ["r²SCAN single point with band energies, 5 runs (18 atoms, 5×5×5 k-mesh, spin-polarised): from 26 s (bands at 1 k-point) to 80 s (bands at 320 k-points) on 16 vCPUs, summing to 4.7 min.", "BoltzTraP2, band interpolation and Boltzmann transport (18 atoms, 16 bands, 255 irreducible k-points): 8 s on 4 vCPUs (Intel Xeon).", "Together these used 75 vCPU-minutes."]}}